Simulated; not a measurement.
{"formula": "Na2CeSc2Se6", "space_group": "C2/m", "property": "spin–orbit splittings at the band edges", "method": {"name": "r²SCAN with spin–orbit coupling", "program": "dft", "known_error": "In our tests on 11 semiconductors with no atom heavier than tellurium, r²SCAN's split-off energies were typically 5% under the measured ones (in Carrier and Wei, arXiv:cond-mat/0403409), while its gaps are usually too narrow, and its spin splittings have had only one test against measurement (Sakano et al., arXiv:1205.3005)."}, "notes": ["The bands, and so the gap, were made self-consistent with spin–orbit coupling, with no atom moved.", "The crystal has an inversion, which with time reversal keeps every level twofold, so no band's spins are split.", "Coordinates of k are in the reciprocal axes of the conventional cell.", "The remaining notes are on the crystal's structure and ground state.", "r²SCAN leaves the 4f electron of trivalent Ce at the Fermi level, which can make an insulator a metal. A partly filled 4f shell has several states in r²SCAN, and a calculation can end in one that is up to 0.1 eV per atom above the lowest."], "caution": "The crystal's structure or ground state is in some doubt; see the notes after the results.", "structure": {"cell": {"a": 6.859, "b": 11.978, "c": 7.225, "beta": 108.27}, "sites": [["Na", "4g", 0, 0.1638, 0], ["Ce", "2c", 0, 0, 0.5], ["Sc", "4h", 0, 0.333, 0.5], ["Se", "4i", 0.2732, 0, 0.276], ["Se", "8j", 0.2454, 0.1731, 0.7234]], "relaxed_in": "r²SCAN+rVV10", "starting_structure": "a calculated one from the Alexandria database"}, "values": {"r²SCAN_gap_without_the_coupling_eV": 1.05, "r²SCAN_gap_with_the_coupling_eV": 0.93, "valence_top_at": "Γ", "conduction_bottom_at": "zone-boundary point k = (0, 0, 0.5)", "valence_split_off_energy_eV": 0.29, "valence_spin_splitting_meV": 0, "valence_spin_splitting_coefficient_α_eV_Å": 0, "conduction_spin_splitting_meV": 0, "conduction_spin_splitting_coefficient_α_eV_Å": 0}, "ground_state": {"method": "r²SCAN+rVV10", "program": "dft", "energy_above_hull_meV_per_atom": 55, "magnetic_order": "none"}, "notes_on_the_results": {"notes": ["Without the coupling, the valence edge at Γ has three levels within 245 meV. With it, the second pair of levels there lies 111 meV lower than the first, and the third 417 meV lower. That fits one threefold level which the crystal field has split, with a split-off energy of 294 meV, though the levels' orbitals weren't examined.", "Without the coupling, the conduction edge isn't a threefold level that lies clear of the other bands, so it gets no split-off energy.", "The remaining notes are on the crystal's structure and ground state.", "At its size, the gap in r²SCAN+rVV10 is typically 20 to 40% too narrow, by our tests, and can be under half the real one.", "Its Ce comes out tetravalent, with no moment, which is doubtful in a compound without N, O, F or Cl: in our tests Ce was trivalent in all 30 such compounds that had a gap and a measured structure, though most of their formulas ask for that. So the real crystal, if it exists, may have moments on Ce, and then a narrower gap or none, whatever the method's usual error."]}, "run_times": {"this_property": ["r²SCAN single point, 2 runs (11 atoms): 18 s (36 k-points) and 39 s (180 k-points) on 4 vCPUs (Intel Xeon).", "r²SCAN single point with band energies (11 atoms, 36 k-points, bands at 65 k-points): 9 s on 16 vCPUs (Intel Xeon).", "r²SCAN single point with band energies (11 atoms, 36 k-points, bands at 17 k-points): 21 s on 4 vCPUs (Intel Xeon).", "r²SCAN+SOC single point with band energies (11 atoms, 36 k-points, with a search for the band edges over many further k-points): 17 s on 16 vCPUs (Intel Xeon).", "Together these used 12 vCPU-minutes."]}}